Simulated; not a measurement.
{"formula": "La6CoIrIn2", "space_group": "I4/mmm", "property": "orbital make-up of the electronic states", "method": {"name": "r²SCAN, with Löwdin's projections of the states", "program": "our DFT code", "known_error": "In our tests on 61 crystals, our DFT code and VASP agreed within 0.05 eV on a centre and 1 point on a share nine times in ten, but another choice of orbitals often changes a share by 10 to 60% of itself, and typically moves a centre by 0.1 eV, or by 0.3 for an early metal's d and 0.7 for a metal's p."}, "notes": ["Our DFT code projects the states on free atoms' orbitals, made orthogonal by Löwdin's method, and our own script averages over energy, so counts and shares are approximate.", "A shell's centre is the mean energy of the middle 80% of its filled states, over all its element's atoms, and its marks are the means around their 10% and 90% points. Its count includes its share of the bonds, so a formally empty shell has one too.", "Energies are from the Fermi level, and states are counted down to −12 eV, or −17 for La 5d, In 5s and In 5p. A shell may have gaps between its marks, so its centre is a mean and needn't be a level. Weight in a distant band can pull a mark far out, and the centre too.", "Densities of states are of both spins, and are converged to about 5%, except beside narrow peaks and in dips. Those at the Fermi level are averaged over about 0.1 eV, so beside a steep edge they take in its tail.", "The rest of the states lies in shells that aren't named, such as most elements' outer s, or in no orbital, as between the atoms. Most metals' empty p shells aren't projected on, so their neighbours' counts and shares take in part of that weight.", "The d shell of La is wide enough to take in part of the neighbours' states, so its weight in the filled states and at the Fermi level can be too high.", "The f shell of La is empty in the free atom, so its count is mixed in from other states, and its weight in the filled states and at the Fermi level depends much on the projection.", "These states are calculated without spin–orbit coupling, which would split In 5p and Ir 5d.", "The remaining notes are on the crystal's structure and ground state.", "r²SCAN puts the magnetic metals Cr, Fe and Co too low in energy beside many of their compounds, so one that has been made can seem unstable, most of all where that element is among its competing phases."], "structure": {"cell": {"a": 7.552, "c": 11.318}, "sites": [["La", "4e", 0, 0, 0.2551], ["La", "8h", 0.2381, 0.2381, 0], ["Co", "2a", 0, 0, 0], ["Ir", "2b", 0, 0, 0.5], ["In", "4d", 0, 0.5, 0.25]], "relaxed_in": "r²SCAN", "starting_structure": "a calculated one from the Alexandria database"}, "values": {"filled_shells": {"La 5d": {"electrons_per_atom": 2.1, "centre_eV": -1.83, "lower_mark_eV": -4.1, "upper_mark_eV": -0.2}, "La 4f": {"electrons_per_atom": 0.2, "centre_eV": -1.61, "lower_mark_eV": -3.5, "upper_mark_eV": -0.2}, "Co 3d": {"electrons_per_atom": 7.9, "centre_eV": -2.26, "lower_mark_eV": -2.9, "upper_mark_eV": -1.5}, "Ir 5d": {"electrons_per_atom": 7.9, "centre_eV": -3.47, "lower_mark_eV": -3.8, "upper_mark_eV": -2.3}, "In 5s": {"electrons_per_atom": 1.3, "centre_eV": -4.78, "lower_mark_eV": -5.1, "upper_mark_eV": -4.1}, "In 5p": {"electrons_per_atom": 2.4, "centre_eV": -0.78, "lower_mark_eV": -1.7, "upper_mark_eV": -0.1}}, "states_at_the_fermi_level_per_eV_per_atom": 0.97, "mean_states_per_eV_per_atom_in_ranges_from_the_fermi_level": {"−1.5 to 0 eV": 0.95, "−0.3 to 0 eV": 1.19, "0 to 0.3 eV": 0.66, "0 to 1.5 eV": 0.97}, "shares_at_the_fermi_level_percent": {"La 5d": 50, "In 5p": 30, "La 4f": 7, "Co 3d": 2, "Ir 5d": 2, "the rest": 8}, "states_at_the_fermi_level_per_eV_per_atom_of_its_element": {"La 5d": 0.81, "La 4f": 0.12, "Co 3d": 0.22, "Ir 5d": 0.22, "In 5s": 0.014, "In 5p": 1.44}}, "ground_state": {"method": "r²SCAN", "program": "our DFT code", "energy_above_hull_meV_per_atom": 106, "magnetic_order": "none"}, "notes_on_the_results": {"notes": ["Within 1.5 eV of the Fermi level the density of states, per eV and atom and averaged over about 0.1 eV, is highest (1.44) at +1.35 eV. Within 1.5 eV of the Fermi level it is lowest (0.60) at +0.20 eV."]}, "run_times": {"this_property": ["Our DFT code, r²SCAN single point with density of states (10 atoms, 7×7×7 k-mesh, 12×12×12 k-mesh for the density of states): 51 s on 16 vCPUs (Intel Xeon)."]}}